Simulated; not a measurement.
{"formula": "Ba2SrSi6O12N2", "space_group": "P-3", "property": "effective masses", "method": {"name": "r²SCAN without spin–orbit coupling or phonons, as the bare bands' conductivity masses, averaged over each edge's carriers at 300 K", "program": "The DFT code and BoltzTraP2 26.3.1", "known_error": "We have no test on bands as narrow as its holes', whose masses depend strongly on the functional, and whose real carriers often hop as small polarons, while in our tests the electrons' masses of 12 semiconductors were 8% off HSE06's."}, "notes": ["A carrier's mass is the harmonic mean over directions.", "The distance to the next band is the least at one k-point, among the states within 0.1 eV of the edge.", "The remaining notes are on the crystal's structure and ground state.", "The gap in r²SCAN is typically 20 to 30% too narrow, by our tests."], "structure": {"cell": {"a": 7.452, "c": 6.468}, "sites": [["Ba", "2d", "1/3", "2/3", 0.1065], ["Sr", "1a", 0, 0, 0], ["Si", "6g", 0.172, 0.4029, 0.6171], ["O", "6g", 0.0203, 0.324, 0.412], ["O", "6g", 0.0579, 0.3436, 0.8343], ["N", "2d", "1/3", "2/3", 0.5844]], "relaxed_in": "r²SCAN", "starting_structure": "a calculated one from the Open Quantum Materials Database"}, "values": {"electron_mass_mₑ": 0.5, "electron_masses_by_direction_mₑ": {"in the ab plane": 0.51, "along c": 0.49}, "electron_density_of_states_mass_mₑ": 0.49, "effective_density_of_conduction_states_at_300_K_per_cm3": 8.7e+18, "conduction_bottom_at": "Γ", "distance_to_the_next_conduction_band_eV": 1.34, "hole_mass_mₑ": 3.6, "hole_masses_by_direction_mₑ": {"in the ab plane": 4.0, "along c": 3.1}, "hole_density_of_states_mass_mₑ": 3.4, "effective_density_of_valence_states_at_300_K_per_cm3": 1.6e+20, "valence_top_at": "A", "distance_to_the_next_valence_band_eV": 0.01}, "ground_state": {"method": "r²SCAN", "program": "dft", "energy_above_hull_meV_per_atom": 0, "magnetic_order": "none"}, "run_times": {"this_property": ["r²SCAN single point with band energies, 5 runs (23 atoms, 36 k-points): from 8 s (bands at 36 k-points) to 21 s (bands at 131 k-points) on 16 vCPUs (AMD EPYC), summing to 79 s.", "BoltzTraP2, band interpolation and Boltzmann transport (23 atoms, 3 bands, 354 irreducible k-points): 4 s on 4 vCPUs (AMD EPYC).", "Together these used 21 vCPU-minutes."]}}